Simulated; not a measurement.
{"film": "amorphous In–Ga–Sn oxide (In:Ga:Sn = 4:1:1)", "defect": "one added H", "series": "Added H atoms in amorphous In–Ga–Sn oxide (In:Ga:Sn = 4:1:1), from site to site", "method": "Plane-wave PAW DFT in our DFT code, at the one k-point (¼, ¼, ¼) and at the film's own fixed lattice. r²SCAN found the structures, with the middle of a smooth cutoff at 330 eV in the searches and then at 540 eV. HSE06, DD-PBE0 and HISS are single points at those structures, at 510 eV. DD-PBE0 has 1/ε∞ = 0.254 of exact exchange, by the film's calculated ε∞, and HISS is a double range-separated hybrid. An even number of electrons was relaxed without spin, and then tested for a lower magnetic state in r²SCAN, but in the hybrids only at saddles with a narrow gap. \"HSE06, relaxed\" is no single point, but has each structure converged again in HSE06. At each charge DFT relaxed starting structures about the site, and for a full shell that stayed there a learned potential proposed more. The lowest form at the site was taken, which needn't be the lowest in the cell. Where hops were searched, it then settled, step by step, into any lower minimum that it reaches with its electrons kept, either over less than 0.2 eV or, if that minimum is no hop away, by a way no higher than its lowest hop. Values are for the settled form unless they say otherwise. H was searched throughout one sphere, of radius 3.5 Å about an O, so its forms lie at different places. At +1 it's a hydroxyl. At −1 it was searched as H⁻ on metal, and separately as a hydroxyl beside two electrons that metals trap within 4.2 Å of the H, and a level takes the lower of those in each method unless it says otherwise. That second search mostly began by drawing two metals together as the O between them made way, or by making room for a lone pair on any Sn, Sb or Ge. It had no learned potential, hops or settling, so how fast its form arises is unknown, and charge 0 wasn't started from it. A formation energy has the Fermi level at the conduction edge, counts O from ½O₂ and H from ½H₂ at rest, and has Kumagai and Oba's correction for a charge's images. A level (q/q′) is the Fermi level at which those charges tie. Levels are counted from the same method's conduction edge in the perfect cell, with its atoms at rest, so a negative one is in the gap and a positive one in the band. That edge is at Γ, from a 2×2×2 mesh. Electrons that spread over more than a quarter of the atoms are the band's, and give no value. Atoms' shares and charges, lengths and harmonic wavenumbers are r²SCAN's. A free energy adds the ideal gas and three modes for each atom that comes or goes, and no other change in the film's vibrations or edges. To see whether the glass itself had relaxed, each full shell's form was undone, with any missing O put back in the best of up to 25 holes. A form one hop away wasn't, and may include such a gain. It's the end of one of the lowest few hops, and others may end lower. A metal counts as bonded to O and to H within 2.65 and 2.45 Å for In, 2.35 and 2.2 Å for Ga and 2.6 and 2.35 Å for Sn. A bond to O is broken or made if it passes that by 0.15 Å on both sides. Coordinates are in Å from the O, the vacant site, the H or the middle of two H.", "film's_making": "The film is modelled by 6 cubic and periodic cells of 155 atoms, with no surface and no hydrogen of their own. They're fully oxidised (In at +3, Ga at +3, Sn at +4), so no cation dopes them, and they have no carriers. A learned potential cooled each from a melt, at 30 K/ps from 1,900 to 700 K, at no pressure. Its cations began mixed at random, and cells so small can't show whether they would separate. r²SCAN relaxed the cells to zero pressure, though a cube keeps a shear stress, mostly of 1 to 2 GPa, and aged them: it put a vacancy (neutral, and +2) or a proton at each O, or a hydride beside each metal atom, relaxed, undid that and relaxed again, and kept forms that were over 0.04 eV lower with no O–O or metal–metal bond. A wider search can still find lower ones. A sputtered or ALD film isn't made so, and its structure may differ.", "known_errors": "A random sample of defects was repeated, across some tens of amorphous oxides of In or Sn with various other cations. At the same structures, 34 r²SCAN levels differed in VASP by 0.03 eV, and 70 formation energies by 0.05 (root mean squares; 2 and 4% of the gap). From each method's conduction edge, 136 levels lay on average 0.53 eV higher in r²SCAN than in the RPA with G₀W₀'s edge, and 0.38 higher in HSE06 (20 and 14% of G₀W₀'s gap). DD-PBE0's and HISS's differed from the RPA's by 2 and 4% of it (root mean squares), though their gaps are 19 and 23% wider. None of those was a one-electron level, or that of a hydroxyl's own search. At 16 sites in ten oxides with other cations than In, Ga and Zn, about 50% more starts were added to r²SCAN's search for a hydroxyl at −1. Fourteen kept their energy within 0.05 eV. One came out 0.09 eV higher, and one 0.74 lower, which lowers its level by about a third of r²SCAN's gap. The following tests are of the same methods in amorphous In–Ga–Zn oxides. At 34 sites r²SCAN's search was repeated with twice the effort and another seed. Of their 60 forms, 49 kept their energy within 0.05 eV. Seven came out lower, by up to 0.4 eV (about 30% of r²SCAN's gap), and four higher, by up to 0.75. Forms in five compositions were relaxed again in cells eight times as large, in r²SCAN at the lower cutoff and with no new search. Some bare vacancies then gave their electrons to the band, and fell by 0.4 to 1.5 eV (30% of r²SCAN's gap or more), so the small cell can hold forms that a film wouldn't. They were all three neutral ones whose filled level lay within 0.3 eV of the conduction edge, three of 13 from there to 0.7, and seven of nine at +1 within 0.6, but none of 13 deeper forms. With electrons kept at the defect, 39 levels moved by 0.05 eV (root mean square; 4% of that gap), and 81 formation energies by 0.06, but 20 others, in which more than five atoms move over 0.5 Å, by 0.18 (15%). Those tests were made before the hydroxyl was searched at −1. With about twice the starts its energy stayed within 0.05 eV at 17 of 24 sites, fell at six, by up to 0.3 eV (about 25% of r²SCAN's gap), and rose at one, by 0.4. A site then also starts from the whole cell's other minima, which lowered about one in eight, by a median of 0.3 eV and up to 1.2. Others may be missed by as much. In cells eight times as large, 20 forms with two electrons trapped beside one H were relaxed again too. Five of the nine whose filled level lay over r²SCAN's conduction edge or within 0.3 eV of it gave them to the band, but none of 11 deeper ones. With their electrons kept, their levels moved by 0.05 eV (root mean square; 3% of r²SCAN's gap). With the hydroxyl, 13 r²SCAN levels differed in VASP by 0.02 eV (2% of the gap), and 11 lay on average 0.57 eV over the RPA's, HSE06's 0.36 over, DD-PBE0's 0.04 under and HISS's 0.06 over (19, 12, 1 and 2% of G₀W₀'s gap). The correction for images puts its whole charge at the H, which by a model of two point charges lowers its level by about 0.02 eV.", "lab_check": "Nothing that this method gives for defects in this film has been checked against measurements. Against six measured amorphous oxides with Sn or Mg, HSE06's gaps were on average 31% too narrow, and HISS's and DD-PBE0's 12 and 15% off (root mean squares). What follows is of the same method in oxides of In, Ga and Zn alone. We found no measured thermodynamic level or formation energy of this defect in an amorphous film, so those and their trends with composition are unchecked. r²SCAN and HSE06 make H a shallow donor in crystalline ZnO, In₂O₃ and β-Ga₂O₃, as H or muonium is observed to be, while DD-PBE0 and HISS put its (+1/−1) level 0.3 eV under β-Ga₂O₃'s conduction edge. In dense amorphous InGaZnO₄ each method makes the lowest H⁺ stabler than the lowest H⁻ up to the conduction edge, in all eight cells, and in HSE06 no neutral atom was stable at any of 58 sites, as measured carriers and muons imply. A hydroxyl beside two trapped electrons, which was searched after that check, is stabler than the cell's lowest H⁺ at the edge in one of them in DD-PBE0 and HISS, and in none in r²SCAN or HSE06. With no bar set, H⁻'s filled level there (at the 50 or so sites where it stood out from the valence band) was on average 27% shallower in HSE06 than a measured state that grows with H but may be OH's, and 3 to 6% deeper in HISS and DD-PBE0. Five of hydrogen's harmonic wavenumbers in crystalline ZnO and In₂O₃ were 5.3% from measured ones in r²SCAN (root mean square, with the stretches' anharmonicity taken out), which just misses our bar of 5%. HSE06's gap of amorphous InGaZnO₄ is 21% under measured ones, and DD-PBE0's and HISS's are 8 to 9% over.", "cell": {"atoms": "In40 Ga10 Sn10 O95", "side_Å": 12.57, "film's_density_g/cm³": 6.61}, "site": "cell 6, site 123, an O that was chosen at random, apart from its cell's others", "cell's_gap_eV": {"r²SCAN": 1.16, "HSE06": 2.16, "DD-PBE0": 2.89, "HISS": 3.15, "HSE06, relaxed": 2.25}, "calculated_static_permittivity_in_the_correction": 15.8, "charges": [{"charge": "+1", "starting_structures": "55, of which 8 went to another place or bonding", "hydrogen_is": "a hydroxyl", "hydrogen": [{"nearest_O_Å": 1.025, "next_O_Å": 1.46, "between_those_O_Å": 2.48, "nearest_O's_metals": "In at 2.17 Å (6 O), In at 2.19 Å (6 O), In at 2.45 Å (6 O)", "Bader_charge_e": 0.62}], "from_the_chosen_site_Å": 3.1, "film's_change": {"furthest_move": "In by 0.35 Å"}, "atoms_within_3.5_Å_xyz": "H 0.00 0.00 0.00; O -0.30 0.16 0.97; O 0.44 -0.20 -1.38; Ga -0.92 0.88 -2.05; In -1.35 -1.71 1.29; In 2.04 -0.31 1.54; In -1.92 1.64 1.03; O 2.13 1.61 0.63; O 0.99 -2.20 1.46; Sn 2.24 0.97 -1.45; O 0.92 2.49 -1.51; O 2.97 -0.63 -0.43; O -2.48 -0.21 -1.81; O -1.83 2.26 -1.07; O -2.98 -0.26 1.38; O -1.76 -2.82 -0.59; In 1.35 -1.78 -2.64", "H's_wavenumbers_cm⁻¹": [2533, 1287, 1169], "formation_energy_eV": {"r²SCAN": -1.47, "HSE06": -1.35, "DD-PBE0": -1.04, "HISS": -0.99, "HSE06, relaxed": -1.31}, "of_which_the_images'_correction_in_r²SCAN_eV": 0.1, "to_add_for_a_free_energy_eV": {"for its H, against 0.05 bar of H₂": {"100 °C": 0.43, "250 °C": 0.56}}}, {"charge": "0", "searched_without": "any start from the hydroxyl beside trapped electrons, which with one electron may be a form too, and the lowest", "starting_structures": "2, of which 2 gave electrons to the conduction band", "no_form": "r²SCAN found none here, and the hybrids weren't tried."}, {"charge": "−1", "searched_as": "H⁻ on metal", "starting_structures": "45, of which 7 went to another place or bonding and 17 gave electrons to the conduction band", "hydrogen_is": "H on metal", "hydrogen": [{"nearest_O_Å": 2.262, "its_metals": "In at 1.76 Å (5 O), In at 2.32 Å (6 O)", "Bader_charge_e": -0.4}], "from_the_chosen_site_Å": 3.26, "film's_change": {"furthest_move": "O by 0.68 Å", "move_over_0.5_Å": "1 O", "bonds_made": "1 In–O"}, "atoms_within_3.5_Å_xyz": "H 0.00 0.00 0.00; In 0.05 1.76 0.14; O 0.15 -1.88 -1.25; In -0.30 -0.67 2.20; O 1.74 -0.92 1.33; O -0.65 1.36 2.09; O -2.38 -0.68 1.01; Sn -1.67 -2.08 -0.41; O 0.77 1.94 -1.90; O -1.83 2.10 -0.81; O -0.42 -2.63 1.19; O -1.33 0.17 -2.74; Sn 1.49 -2.66 0.27; Ga 2.99 0.42 0.79; O 2.09 1.85 1.68; In -3.37 0.74 -0.29", "H's_wavenumbers_cm⁻¹": [1688, 786, 581], "highest_filled_Kohn–Sham_level_with_over_8%_on_H,_where_near_or_over_the_valence_edge_eV": {"r²SCAN": -0.56, "HSE06": -1.31, "DD-PBE0": -2.02, "HISS": -2.09, "HSE06, relaxed": -1.44}, "formation_energy_eV": {"r²SCAN": 2.06, "HSE06": 1.91, "DD-PBE0": 1.58, "HISS": 1.5, "HSE06, relaxed": 1.83}, "of_which_the_images'_correction_in_r²SCAN_eV": 0.09, "to_add_for_a_free_energy_eV": {"for its H, against 0.05 bar of H₂": {"100 °C": 0.3}}}, {"charge": "−1", "searched_as": "a hydroxyl beside two trapped electrons", "starting_structures": "106, of which 77 gave electrons to the conduction band, 11 went to another place or bonding and 1 trapped their charge elsewhere in the film", "hydrogen_is": "a hydroxyl", "hydrogen": [{"nearest_O_Å": 1.043, "next_O_Å": 1.47, "between_those_O_Å": 2.51, "nearest_O's_metals": "Ga at 1.98 Å (5 O), In at 2.24 Å (6 O), In at 2.40 Å (6 O)", "Bader_charge_e": 0.62}], "trapped_electrons": {"of_the_highest_filled_level": "In with 4 O has 25% (and gains 0.69 e), In with 4 O has 11% (and gains 0.29 e)", "closest_of_those_metals": "In–In at 3.01 Å, against 3.22 in the perfect film"}, "from_the_chosen_site_Å": 1.0, "film's_change": {"furthest_move": "O by 2.33 Å", "move_over_0.5_Å": "5 O and 2 In", "bonds_broken": "8 In–O and 1 Ga–O", "bonds_made": "8 In–O, 1 Ga–O and 1 Sn–O"}, "atoms_within_3.5_Å_xyz": "H 0.00 0.00 0.00; O 1.02 0.22 0.07; O -1.41 -0.39 -0.07; O 0.38 -2.15 -0.99; Ga 1.99 -1.10 -1.05; In 1.14 -0.47 2.19; In 0.83 2.54 -0.52; In -1.37 -1.02 -2.19; O -0.88 0.21 2.65; In -1.34 -2.40 0.59; O -0.51 2.61 1.13; In -2.61 0.66 1.31; O -0.14 -2.36 2.29; O -0.89 2.74 -1.77", "H's_wavenumbers_cm⁻¹": [2255, 1318, 1294], "trapped_electrons'_Kohn–Sham_level_eV": {"r²SCAN": 0.01, "HSE06": -0.41, "DD-PBE0": -1.07, "HISS": -0.82, "HSE06, relaxed": -0.58}, "formation_energy_eV": {"r²SCAN": 0.86, "HSE06": 0.86, "DD-PBE0": 0.56, "HISS": 0.84, "HSE06, relaxed": 0.82}, "of_which_the_images'_correction_in_r²SCAN_eV": 0.07, "relaxed_at_+1,_in_r²SCAN_at_the_lower_cutoff": {"over_the_form_given_at_+1_eV": 1.1, "film's_furthest_atom_from_its_first_place_Å": 2.29}}], "level_(+1/−1)_from_the_conduction_edge_eV": {"r²SCAN": 1.16, "HSE06": 1.11, "DD-PBE0": 0.8, "HISS": 0.91, "HSE06, relaxed": 1.06}, "that_level_with_each_form_at_−1_eV": {"searched as H⁻ on metal": {"r²SCAN": 1.76, "HSE06": 1.63, "DD-PBE0": 1.31, "HISS": 1.24, "HSE06, relaxed": 1.57}, "searched as a hydroxyl beside two trapped electrons": {"r²SCAN": 1.16, "HSE06": 1.11, "DD-PBE0": 0.8, "HISS": 0.91, "HSE06, relaxed": 1.06}}, "stable_charge_at_the_conduction_edge,_before_any_hop": {"r²SCAN": "+1", "HSE06": "+1", "DD-PBE0": "+1", "HISS": "+1", "HSE06, relaxed": "+1"}, "those_methods_agree_on_it": true, "notes": ["In the second form at −1, in r²SCAN, the highest filled level lies over the conduction edge or within 0.3 eV of it, so in a larger cell the band may take its electrons.", "In the second form at −1, the film doesn't go back once the defect is undone, but in r²SCAN stays 0.96 eV over where it began."], "note_on_the_runs": "A run of rough relaxations has up to four, with the time of all and the steps of the longest.", "run_times": ["rough r²SCAN relaxations of a search, in our DFT code, 61 runs (155 to 156 atoms): 59 to 1,847 s each on 4 vCPUs (AMD EPYC, Intel Xeon).", "relaxations with a learned potential, and not DFT, 2 runs (156 atoms): 7 to 8 s each on one shared H100.", "r²SCAN relaxation and single point, in our DFT code, 5 runs (155 to 156 atoms): 205 to 1,262 s each on 8 vCPUs (AMD EPYC, Intel Xeon).", "single points in HSE06, DD-PBE0, HISS, with the search for lower states, in our DFT code, 4 runs (155 to 156 atoms): 39 to 52 s each on one H100.", "HSE06 relaxation and single point, in our DFT code, 4 runs (155 to 156 atoms): 20 to 23 s each on one H100.", "r²SCAN force constants by finite differences, in our DFT code, 3 runs (156 atoms): 255 to 612 s each on 8 vCPUs (Intel Xeon).", "the molecule H₂ in each method, in our DFT code (2 atoms): 42 s on one H200.", "single points in r²SCAN, HSE06, DD-PBE0, HISS, with the search for lower states, in our DFT code (155 atoms): 126 s on one H100.", "single points in HSE06, with the search for lower states, in our DFT code (155 atoms): 38 s on one H100."]}